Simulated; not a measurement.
{"material": "In(101) on BeAl₂O₄(100) (olivine structure)", "family": "metal films on oxides and halides", "design": {"metal": "In(101)", "substrate": "BeAl2O4(100)"}, "interface": "In(101) on BeAl₂O₄(100) (olivine structure)", "metal_structure": "body-centred tetragonal", "model": "A clean film on a clean face, at 0 K. It is strained to a common cell with at least six of its atoms to a layer, and never to a smaller one or a multiple of that, even where the two lattices match, so it usually meets the face at many different sites. The work of adhesion is the work to part them, or twice the metal's surface energy if that is less. The contact angle follows from it by the Young–Dupré equation.", "method": "r²SCAN+rVV10 with PAW at 450 eV, in the DFT code. The learned potential PET-MAD searched for the face's reconstruction and the film's placing, and DFT relaxed the lowest that it found, with the ceramic's lower half held and the film's outer layers rigid. There is no dipole correction. Each material's crystal and surface energy, and an insulator's band edges, were calculated once beforehand, and aren't among this design's timed runs.", "check_against_measurements": {"summary": "The work of adhesion was compared with published wetting, mostly read at second hand (Harding 1970, Ogino 1973, Li 1992, Gladkikh 2015, and others). Nearly all is of liquid drops, whose works were divided by 0.78, the median ratio of the liquids' measured tensions to the calculated surface energies. On 46 pairs, changes were 0.73 J/m² off, against 0.84 for predicting none, but changes of substrate alone were no better than predicting none, and Fe, Co and Ni on silica came out about 1 J/m² too low. So the least change is supported only for a change of metal. A single contact angle, fitted to all pairs, does better, at 0.60. Pairs that reacted in the laboratory were left out, though some are allowed here, such as Ti on MgO. The angle was not scored, and the height and the barrier are unchecked. Three pairs that were found later, on Y₂O₃ and BaTiO₃, were missed by 0.4 to 0.6 J/m², and leave those figures nearly as they are. Only 16 of the listed crystals were compared, so the rest are unchecked, as are films of Sb, Bi and compounds.", "properties": {"work of adhesion": {"bar": "missed, with an error in a change of 0.73 J/m² where at most 0.45 was allowed, and 73% of signs right where 80% were needed", "least_change_taken_as_resolved": "0.8 J/m²"}}, "failed": {"a work of adhesion's change between two substrates": "an error in a change of 0.68 J/m², against a bar of 0.45 and 0.60 for predicting no change"}}, "caution": "Some of these results are doubtful; see the notes after them.", "work_of_adhesion_J_per_m2": 1.03, "work_to_part_J_per_m2": 1.2, "work_to_part_before_sides_relax_J_per_m2": 2.35, "work_to_part_by_PET_MAD_J_per_m2": 0.88, "given_back_as_sides_relax_J_per_m2": {"film": 0.46, "ceramic": 0.69}, "contact_angle_degrees": 0, "metal_surface_energy_J_per_m2": 0.52, "ceramic_surface_energy_mean_of_both_faces_J_per_m2": 2.44, "first_layer_above_highest_ceramic_atom_angstrom": 2.19, "first_layer_to_nearest_ceramic_atom": {"In–Al": {"least_angstrom": 2.66, "mean_angstrom": 3.29, "film_atoms": 8, "film_atoms_near_the_least": 3, "near_means_within_angstrom": 0.35}, "In–O": {"least_angstrom": 2.32, "mean_angstrom": 3.25, "film_atoms": 8, "film_atoms_near_the_least": 3, "near_means_within_angstrom": 0.35}, "In–Be": {"least_angstrom": 2.95, "mean_angstrom": 4.03, "film_atoms": 8, "film_atoms_near_the_least": 3, "near_means_within_angstrom": 0.35}}, "in_the_top_angstrom_of_a_cell_of_the_bare_face": "4 O, 1 Al and 1 Be", "area_angstrom2": 72.4, "film_principal_strains": [0.0006, -0.0481], "angle_as_laid_between_film_shortest_in_plane_bond_and_face_shortest_repeat_degrees": 58.8, "k_mesh": [5, 2, 1], "electron_barrier_with_HSE06_edges_eV": 4.1, "ceramic_HSE06_gap_on_its_mesh_eV": 8.39, "barrier_range_over_the_middle_atoms_eV": 0.56, "barrier_definition": "The bulk's HSE06 conduction edge, lined up on the electrostatic potential at the slab's middle atoms, less the slab's r²SCAN+rVV10 Fermi level. The range is the span of those atoms' line-ups. That span is between single sites of a thin, relaxed slab, and isn't the mean's error. In 173 test designs the innermost atoms alone moved the mean by at most about 0.25 eV.", "bulk_HSE06_and_r2SCAN_edges_seconds_on_16_CPUs": 66, "crystals": ["BeAl₂O₄ is indexed in Pnma, with a = 9.386 Å, b = 5.464 Å, c = 4.415 Å, as DFT relaxed it. It started from the Crystallography Open Database's entry 9005861, which PET-MAD relaxed first."], "structure_relaxed_by_PET_MAD": {"cell_angstrom": [[-5.464, 0.0, 0.0], [0.0, -13.246, 0.0], [0.0, 0.0, 30.26]], "elements": ["Al", "Al", "Al", "O", "O", "O", "O", "O", "O", "Be", "Be", "Be", "O", "O", "O", "O", "O", "O", "Al", "Al", "Al", "Al", "Al", "Al", "O", "O", "O", "O", "O", "O", "Be", "Be", "Be", "O", "O", "O", "O", "O", "O", "Al", "Al", "Al", "Al", "Al", "Al", "O", "O", "O", "O", "O", "O", "Be", "Be", "Be", "O", "O", "O", "O", "O", "O", "Al", "Al", "Al", "Al", "Al", "Al", "O", "O", "O", "O", "O", "O", "Be", "Be", "Be", "O", "O", "O", "O", "O", "O", "Al", "Al", "Al", "In", "In", "In", "In", "In", "In", "In", "In", "In", "In", "In", "In", "In", "In", "In", "In", "In", "In", "In", "In", "In", "In", "In", "In", "In", "In", "In", "In", "In", "In", "In", "In"], "positions_angstrom": [[-4.1, -4.686, 5.519], [-4.1, -0.27, 5.519], [-4.1, -9.101, 5.519], [-0.084, -5.501, 5.5], [-0.084, -1.085, 5.5], [-0.084, -9.916, 5.5], [-2.651, -5.5, 5.5], [-2.651, -1.085, 5.5], [-2.651, -9.916, 5.5], [-1.367, -4.747, 6.069], [-1.367, -0.331, 6.069], [-1.367, -9.162, 6.069], [-1.367, -7.661, 6.333], [-1.367, -3.246, 6.333], [-1.367, -12.077, 6.333], [-4.099, -7.681, 6.449], [-4.099, -3.266, 6.449], [-4.099, -12.097, 6.449], [-0.07, -6.652, 7.04], [-0.07, -2.237, 7.04], [-0.07, -11.068, 7.04], [-2.664, -6.652, 7.04], [-2.664, -2.237, 7.04], [-2.664, -11.068, 7.04], [-1.367, -5.509, 7.7], [-1.367, -1.093, 7.7], [-1.367, -9.924, 7.7], [-4.099, -5.653, 7.851], [-4.099, -1.238, 7.851], [-4.099, -10.069, 7.851], [-4.099, -8.529, 8.078], [-4.099, -4.114, 8.078], [-4.099, -12.945, 8.078], [-5.369, -7.742, 8.639], [-5.369, -3.327, 8.639], [-5.369, -12.158, 8.639], [-2.829, -7.742, 8.64], [-2.829, -3.327, 8.64], [-2.829, -12.158, 8.64], [-1.366, -8.807, 9.202], [-1.366, -4.392, 9.202], [-1.366, -13.223, 9.202], [-4.098, -6.588, 9.62], [-4.097, -2.174, 9.627], [-4.096, -11.007, 9.624], [-0.083, -5.536, 10.234], [-0.079, -1.121, 10.245], [-0.084, -9.958, 10.235], [-2.651, -5.537, 10.233], [-2.648, -1.124, 10.243], [-2.649, -9.957, 10.237], [-1.366, -6.319, 10.849], [-1.362, -1.907, 10.856], [-1.366, -10.741, 10.867], [-1.366, -7.876, 10.934], [-1.365, -3.464, 10.947], [-1.363, -12.297, 10.952], [-4.1, -7.679, 11.15], [-4.1, -3.261, 11.164], [-4.089, -12.1, 11.171], [-5.443, -8.823, 11.762], [-5.439, -4.413, 11.784], [-5.438, 0.007, 11.797], [-2.755, -8.821, 11.772], [-2.759, -4.415, 11.778], [-2.748, 0.004, 11.793], [-1.367, -5.515, 12.395], [-1.363, -1.095, 12.412], [-1.366, -9.919, 12.4], [-4.1, -5.375, 12.605], [-4.091, -0.947, 12.632], [-4.103, -9.789, 12.582], [-4.098, -6.918, 12.658], [-4.098, -2.498, 12.665], [-4.096, -11.33, 12.653], [-5.402, -7.659, 13.303], [-5.4, -3.241, 13.321], [-5.406, -12.044, 13.323], [-2.804, -7.66, 13.304], [-2.793, -3.249, 13.308], [-2.778, -12.033, 13.343], [-1.375, -6.727, 13.692], [-1.369, -2.314, 13.706], [-1.353, -11.075, 13.764], [-7.042, -14.729, 16.27], [-9.543, -17.704, 14.926], [-6.794, -19.21, 16.294], [-9.574, -20.384, 17.357], [-4.18, -22.283, 14.826], [-6.96, -22.529, 16.271], [-6.088, -25.274, 16.989], [-9.507, -13.227, 14.934], [-9.759, -15.713, 17.483], [-7.091, -17.237, 18.448], [-9.85, -18.208, 19.497], [-7.106, -20.453, 19.355], [-10.142, -22.572, 19.311], [-7.472, -23.893, 19.316], [-9.754, -26.113, 19.231], [-7.111, -14.314, 19.355], [-10.959, -13.725, 22.061], [-8.227, -15.381, 22.061], [-10.959, -17.036, 22.061], [-8.227, -18.692, 22.061], [-10.959, -20.348, 22.061], [-8.227, -22.004, 22.061], [-10.959, -23.66, 22.061], [-8.227, -25.315, 22.061], [-6.317, -15.541, 24.76], [-9.049, -17.197, 24.76], [-6.317, -18.853, 24.76], [-9.049, -20.509, 24.76], [-6.317, -22.165, 24.76], [-9.049, -23.82, 24.76], [-6.317, -25.476, 24.76], [-9.049, -13.886, 24.76]]}, "structure_relaxed_by_DFT": {"cell_angstrom": [[-5.464, 0.0, 0.0], [0.0, -13.246, 0.0], [0.0, 0.0, 30.26]], "elements": ["Al", "Al", "Al", "O", "O", "O", "O", "O", "O", "Be", "Be", "Be", "O", "O", "O", "O", "O", "O", "Al", "Al", "Al", "Al", "Al", "Al", "O", "O", "O", "O", "O", "O", "Be", "Be", "Be", "O", "O", "O", "O", "O", "O", "Al", "Al", "Al", "Al", "Al", "Al", "O", "O", "O", "O", "O", "O", "Be", "Be", "Be", "O", "O", "O", "O", "O", "O", "Al", "Al", "Al", "Al", "Al", "Al", "O", "O", "O", "O", "O", "O", "Be", "Be", "Be", "O", "O", "O", "O", "O", "O", "Al", "Al", "Al", "In", "In", "In", "In", "In", "In", "In", "In", "In", "In", "In", "In", "In", "In", "In", "In", "In", "In", "In", "In", "In", "In", "In", "In", "In", "In", "In", "In", "In", "In", "In", "In"], "positions_angstrom": [[-4.1, -4.686, 5.519], [-4.1, -0.27, 5.519], [-4.1, -9.101, 5.519], [-0.084, -5.501, 5.5], [-0.084, -1.085, 5.5], [-0.084, -9.916, 5.5], [-2.651, -5.5, 5.5], [-2.651, -1.085, 5.5], [-2.651, -9.916, 5.5], [-1.367, -4.747, 6.069], [-1.367, -0.331, 6.069], [-1.367, -9.162, 6.069], [-1.367, -7.661, 6.333], [-1.367, -3.246, 6.333], [-1.367, -12.077, 6.333], [-4.099, -7.681, 6.449], [-4.099, -3.266, 6.449], [-4.099, -12.097, 6.449], [-0.07, -6.652, 7.04], [-0.07, -2.237, 7.04], [-0.07, -11.068, 7.04], [-2.664, -6.652, 7.04], [-2.664, -2.237, 7.04], [-2.664, -11.068, 7.04], [-1.367, -5.509, 7.7], [-1.367, -1.093, 7.7], [-1.367, -9.924, 7.7], [-4.099, -5.653, 7.851], [-4.099, -1.238, 7.851], [-4.099, -10.069, 7.851], [-4.099, -8.529, 8.078], [-4.099, -4.114, 8.078], [-4.099, -12.945, 8.078], [-5.369, -7.742, 8.639], [-5.369, -3.327, 8.639], [-5.369, -12.158, 8.639], [-2.829, -7.742, 8.64], [-2.829, -3.327, 8.64], [-2.829, -12.158, 8.64], [-1.366, -8.807, 9.202], [-1.366, -4.392, 9.202], [-1.366, -13.223, 9.202], [-4.099, -6.59, 9.63], [-4.099, -2.176, 9.637], [-4.098, -11.01, 9.635], [-0.085, -5.539, 10.223], [-0.081, -1.122, 10.236], [-0.084, -9.958, 10.223], [-2.65, -5.539, 10.223], [-2.648, -1.124, 10.234], [-2.649, -9.958, 10.224], [-1.367, -6.322, 10.851], [-1.364, -1.909, 10.858], [-1.366, -10.741, 10.864], [-1.367, -7.88, 10.922], [-1.367, -3.467, 10.933], [-1.365, -12.299, 10.938], [-4.1, -7.688, 11.138], [-4.101, -3.267, 11.152], [-4.093, -12.101, 11.164], [-5.444, -8.826, 11.764], [-5.442, -4.417, 11.781], [-5.442, 0.007, 11.8], [-2.755, -8.827, 11.767], [-2.76, -4.419, 11.779], [-2.749, 0.003, 11.789], [-1.368, -5.523, 12.389], [-1.365, -1.099, 12.404], [-1.366, -9.93, 12.383], [-4.102, -5.382, 12.586], [-4.093, -0.954, 12.616], [-4.101, -9.794, 12.576], [-4.101, -6.92, 12.647], [-4.098, -2.504, 12.657], [-4.099, -11.333, 12.656], [-5.404, -7.661, 13.284], [-5.406, -3.244, 13.296], [-5.408, -12.051, 13.314], [-2.802, -7.664, 13.282], [-2.792, -3.256, 13.287], [-2.773, -12.044, 13.32], [-1.373, -6.728, 13.709], [-1.372, -2.317, 13.714], [-1.352, -11.074, 13.771], [-7.096, -14.837, 16.255], [-9.57, -17.65, 14.952], [-6.9, -19.406, 16.322], [-9.664, -20.304, 17.361], [-4.118, -22.212, 14.837], [-6.882, -22.714, 16.128], [-6.019, -25.447, 16.918], [-9.443, -13.206, 14.93], [-9.767, -15.66, 17.487], [-7.037, -17.243, 18.388], [-9.794, -18.111, 19.454], [-7.095, -20.459, 19.258], [-10.012, -22.498, 19.344], [-7.34, -23.843, 19.087], [-9.758, -25.949, 19.293], [-7.157, -14.219, 19.258], [-10.986, -13.729, 21.982], [-8.254, -15.384, 21.982], [-10.986, -17.04, 21.982], [-8.254, -18.696, 21.982], [-10.986, -20.352, 21.982], [-8.254, -22.008, 21.982], [-10.986, -23.663, 21.982], [-8.254, -25.319, 21.982], [-6.344, -15.545, 24.682], [-9.076, -17.201, 24.682], [-6.344, -18.857, 24.682], [-9.076, -20.513, 24.682], [-6.344, -22.168, 24.682], [-9.076, -23.824, 24.682], [-6.344, -25.48, 24.682], [-9.076, -13.889, 24.682]]}, "work_of_adhesion_is_capped": "The calculated work to part is larger than the metal's own work of cohesion, so the work of adhesion is the latter. The work to part is the interface's, and a margin of under about 0.1 J/m² doesn't settle which would break first.", "notes_on_the_results": {"warnings": ["The first layer's atoms have moved sideways against one another by 1.3 Å in rms, so that layer has turned or rearranged under the rest of the film, and the results are for that structure. In PET-MAD this placing takes 0.88 J/m² to part, against a median of 0.85 for all 16.", "The first layer has been pulled out of shape. For 1 of its 8 In, the nearest atom of the film's other layers is 4.54 Å away, against 3.19 Å as it was laid. Parting the film just behind that layer wasn't calculated.", "The ceramic's top, from which the height is taken, is at its highest Al, and 0.43 Å above the bare face's. Of the atoms in its outer 1 Å, 3 of 3 Al have risen by 0.39 to 0.45 Å, 1 of 12 O has risen by 0.11 Å and 3 of 3 Be have sunk by 0.12 to 0.13 Å. The rest have kept their heights within 0.1 Å.", "In every placing that PET-MAD tried, some atom left its layer, so this interface is not abrupt."]}, "run_times": ["search of a film's placings with PET-MAD (116 atoms): 102 s on 16 vCPUs (AMD EPYC).", "r²SCAN+rVV10 relaxation of a slab, 6 runs (32 to 116 atoms): 29 to 717 s each on 16 vCPUs (AMD EPYC, Intel Xeon).", "r²SCAN+rVV10 levels of a slab (116 atoms): 74 s on 16 vCPUs (AMD EPYC)."]}